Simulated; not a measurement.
{"formula": "CoIn2GeO6", "space_group": "R3", "property": "band gap and magnetic moments under pressure", "method": {"name": "r²SCAN+U (U = 2.3 eV on Co), from cells of slightly less and more volume with the shape and atoms relaxed, at 0 K", "program": "dft", "known_error": "In our tests of r²SCAN on nine mostly stiff crystals without moments, the gap's dE/d ln V was on average 1.0 eV from the measured one and its dE/dP 7 meV per GPa, though a soft crystal's error per GPa can be many times that, and those tests say nothing of a magnet's slopes."}, "notes": ["The remaining notes are on the crystal's structure and ground state.", "In our tests on oxides, the gap in r²SCAN with a U missed measured ones by 0.5 eV on average, and was about as often too wide as too narrow.", "r²SCAN+U can choose the wrong magnetic order, or give one to a crystal that really has none."], "values": {"gap_slope_with_pressure_meV_per_GPa": 11.0, "gap_slope_with_log_volume_eV": -1.83, "least_direct_gap_slope_with_log_volume_eV": -1.83, "log_moment_slope_with_log_volume": 0.0, "hydrostatic_bulk_modulus_GPa": 167}, "structure": {"cell": {"a": 5.272, "c": 13.888}, "sites": [["Co", "3a", 0, 0, 0], ["In", "3a", 0, 0, 0.2189], ["In", "3a", 0, 0, 0.7239], ["Ge", "3a", 0, 0, 0.5113], ["O", "9b", 0.0212, 0.7274, 0.6026], ["O", "9b", 0.0478, 0.3387, 0.1101]], "relaxed_in": "r²SCAN+U (U = 2.3 eV on Co)", "starting_structure": "a calculated one from the Alexandria database"}, "ground_state": {"method": "r²SCAN+U", "program": "dft", "energy_above_hull_meV_per_atom": 40, "band_gap_eV": 1.77, "magnetic_order": "antiferromagnetic"}, "notes_on_the_results": {"notes": ["With 2% less and more volume (steps of 0.02 in ln V), and the shape and atoms relaxed, in the same magnetic order, the pressure changes by +3.49 and −3.17 GPa, which is a bulk modulus of 167 GPa. Each 1% of volume changes a by 0.24% and c by 0.52%.", "The r²SCAN+U gap changes by +34 meV when squeezed and by −39 meV when stretched, so dE/d ln V is −1.83 eV and dE/dP is 11.0 meV per GPa.", "The gap stays direct, so the least direct gap has nearly the same slope.", "The integral of the spin density's size, which is 0.30 μB per atom, changes by 0.00% when squeezed and by −0.01% when stretched, so d ln m/d ln V is 0.00."]}, "run_times": {"this_property": ["r²SCAN+U relaxation in a fixed cell, 9 runs (20 atoms, 168 k-points, spin-polarised): from 48 s (3 steps) to 4.2 min (5 steps) on 16 vCPUs, summing to 21 min.", "r²SCAN+U single point with band energies, 3 runs (20 atoms, 168 k-points, bands at 94 k-points, spin-polarised): 37 to 87 s each on 16 vCPUs, summing to 3.3 min.", "Together these used 6.4 vCPU-hours."]}}